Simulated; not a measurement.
{"formula": "Co3RhPt4", "space_group": "Pmma", "property": "magnetocrystalline anisotropy and orbital moments", "method": {"name": "r²SCAN with spin–orbit coupling, in the projected form, by second variation, summed by tetrahedra, without the spins' canting", "program": "dft", "known_error": "On 20 ferromagnetic metals in our tests, given their measured structures and orders, it had the measured easy direction for 16 and the anisotropy constant within a factor of two for 10, but another order can reverse its sign. r²SCAN has no unique form for spins that can tilt. On 60 random magnets with small cells, in the DFT code but with smearing, older PAW data and coarser k-meshes, the spin–orbit part in its multicollinear form, which we trust less, differed from the projected form's by a median of 21%, and had the other sign for 6."}, "notes": ["The anisotropy field is 2K/M, the magnetic hardness is √(K/μ₀M²), and the bound on the energy product is for a coercivity as large as that field.", "With so heavy an element, second variation can be a third off a self-consistent result.", "The anisotropy is for 0 K, and includes the dipolar energy. We haven't tested the orbital moments against measurements.", "An element's sites are numbered as they come in the structure.", "The remaining notes are on the crystal's structure and ground state.", "r²SCAN puts the magnetic metals Cr, Fe and Co too low in energy beside many of their compounds, so one that has been made can seem unstable, most of all where that element is among its competing phases.", "The magnetic orders were compared without spin–orbit coupling, which is strong on Rh, and can change which is lowest.", "r²SCAN can give a metal moments that are too large, or that the real one lacks, and can choose the wrong order."], "values": {"anisotropy_constant_MJ_per_m3": 5.91, "anisotropy_energy_meV_per_magnetic_atom": 1.4, "easy_axis": "c", "hard_axis": "b", "direction_is_clear_of_the_k_point_error": true, "anisotropy_field_T": 16, "magnetic_hardness_parameter": 2.99, "bound_on_the_energy_product_kJ_per_m3": 165, "spin_magnetisation_T": 0.91, "orbital_moments_μB": {"spins along c": {"Co1": 0.082, "Co2": 0.072, "Co3": 0.078, "Rh": 0.071, "Pt1": 0.09, "Pt2": 0.061}, "spins along a": {"Co1": 0.065, "Co2": 0.069, "Co3": 0.096, "Rh": 0.049, "Pt1": 0.078, "Pt2": 0.08}}}, "structure": {"cell": {"a": 8.767, "b": 5.369, "c": 4.682}, "sites": [["Co", "2a", 0, 0, 0], ["Co", "2e", 0.25, 0, 0.3248], ["Co", "2f", 0.25, 0.5, 0.3234], ["Rh", "2b", 0, 0.5, 0], ["Pt", "4h", 0, 0.2463, 0.5], ["Pt", "4k", 0.25, 0.2497, 0.8349]], "relaxed_in": "r²SCAN", "starting_structure": "a calculated one from the Alexandria database"}, "ground_state": {"method": "r²SCAN", "program": "dft", "energy_above_hull_meV_per_atom": 26, "magnetic_order": "ferromagnetic"}, "notes_on_the_results": {"notes": ["Spin–orbit coupling is added to the collinear state by second variation. In r²SCAN the spin moments within atomic spheres are Co1 2.21, Co2 2.24, Co3 2.27, Rh 0.85, Pt1 0.38, Pt2 0.37 μB. The magnetic atoms are taken to be those of Co1, Co2 and Co3.", "The easiest direction is c. Spins along a cost 1.35 meV per magnetic atom more, and along b, the hardest, 2.17. The barrier between the first two is K = 5.91 MJ/m³, to within about 0.13 from the k-points and how they are summed.", "In meV per magnetic atom, the energy along a less that along c is made of +1.30 from spin–orbit coupling in second variation with smearing, +0.06 from removing the smearing and −0.01 from the dipolar fields between the atoms (without a sample's shape). Half the change in each element's spin–orbit energy is Co −0.25, Rh −0.30, Pt +1.68. That splits what two elements cause together equally between them, and would add up to the first part if second order were exact.", "Orbital moments are means over a site's atoms, projected on orthogonalised (Löwdin) atomic orbitals, in second variation, and positive where parallel to the atom's spin.", "The dipolar part is summed over the spin density of the run without spin–orbit coupling. It leaves out each atom's field on itself, taking an atom to be all the points that lie nearest to it.", "In its projected form, r²SCAN sees the spin density only along the direction that is being tested, so a tilt of the spins away from that direction has no exchange field. Symmetry lets the spins cant when they lie along some of these directions. The projected form leaves out the energy of that canting, which can exceed the whole anisotropy, and reverse its sign.", "The finest k-mesh has 5,184 points. The directions' energies are summed on it by tetrahedra, which have no smearing but converge more slowly with the k-mesh. The density, the spin and orbital moments and the elements' shares have a Gaussian smearing of 0.1 eV. The PAW data and the cutoff, of 627 eV, are the defaults of the DFT code."]}, "run_times": {"this_property": ["r²SCAN single point (16 atoms, 192 k-points, spin-polarised): 58 s on 8 vCPUs (Intel Xeon).", "NumPy and SciPy, dipolar sum over the spin density: 9 s on 8 vCPUs (Intel Xeon).", "r²SCAN single point with force-theorem magnetic anisotropy, continued from the converged state, 2 runs (16 atoms, 192 k-points, spin-polarised): 7.0 min (1,536-point k-mesh for the non-self-consistent bands) and 15 min (5,184-point k-mesh for the non-self-consistent bands) on 8 vCPUs (Intel Xeon).", "Together these used 3.1 vCPU-hours."]}}